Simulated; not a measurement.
{"formula": "Ca12Al14O33", "space_group": "I-4", "property": "the optical frequencies, with the atoms that move in each", "method": {"name": "lattice dynamics at Γ, starting from the crystal as relaxed in revPBE+D3", "program": "our DFT code", "run_in": "revPBE+D3", "as_run": ["Our DFT code calculated the vibrations at Γ by perturbation theory in revPBE+D3, for the relaxed crystal."], "in_general": "The harmonic frequencies at the zone centre of the primitive cell are calculated in the ground state's own method and magnetic order, for a metal or an insulator. They leave out the longitudinal shift, anharmonicity and the rest of the zone, so they can't show that a crystal is stable. Against 15 or more crystals' measurements, r²SCAN's and HSE06's highest frequency was typically 2 or 3% off, more if soft. Our DFT code gives the force constants, or VASP the forces on displaced atoms, from which our own scripts take them. The scripts impose the crystal's symmetry and the acoustic sum rule, and find the modes.", "caveats": ["The real crystal has an extra oxide ion in a sixth of its cages, at random. This is an ordered model of it."]}, "notes": ["Our DFT code calculated the vibrations at Γ by perturbation theory in revPBE+D3, for the relaxed crystal."], "caution": "Some of these results are doubtful; see the notes after them.", "values": {"lowest_optical_vibration_at_Γ_in_cm⁻¹": 9, "highest_vibration_at_Γ_without_the_longitudinal_shift_in_cm⁻¹": 910}, "structure": {"cell": {"a": 12.037, "c": 11.948}, "sites": [["Ca", "4e", 0, 0, 0.3227], ["Ca", "4f", 0, 0.5, 0.5164], ["Ca", "8g", 0.1092, 0.247, 0.1221], ["Ca", "8g", 0.1369, 0.7545, 0.6233], ["Al", "2a", 0, 0, 0], ["Al", "2c", 0, 0.5, 0.25], ["Al", "8g", 0.0163, 0.7688, 0.8566], ["Al", "8g", 0.0183, 0.7304, 0.3923], ["Al", "8g", 0.1259, 0.2504, 0.626], ["O", "2b", 0, 0, 0.5], ["O", "8g", 0.0362, 0.1897, 0.7237], ["O", "8g", 0.0378, 0.309, 0.5248], ["O", "8g", 0.0596, 0.597, 0.3408], ["O", "8g", 0.0609, 0.8922, 0.9223], ["O", "8g", 0.068, 0.3187, 0.9363], ["O", "8g", 0.0691, 0.1939, 0.306], ["O", "8g", 0.1464, 0.7098, 0.8138], ["O", "8g", 0.1542, 0.7792, 0.4285]], "relaxed_in": "revPBE+D3", "starting_structure": "a calculated one from the Alexandria database"}, "notes_on_the_results": {"notes": ["Optical vibrations at Γ in cm⁻¹, each with the element that has the largest share of its kinetic energy: 9 (×2, 74% O), 62 (×2, 81% O), 72 (71% Ca), 89 (50% O), 110 (×2, 56% O), 121 (62% O), 126 (×2, 44% Ca), 133 (56% Ca), 134 (65% Ca), 142 (×2, 50% O), 145 (45% O), 149 (52% Ca), 149 (×2, 67% Ca), 151 (41% Ca), 153 (61% Ca), 157 (65% Ca), 161 (×2, 73% Ca), 165 (45% Ca), 170 (×2, 50% Ca), 170 (55% Ca), 172 (69% Ca), 177 (66% Ca), 179 (62% Ca), 179 (×2, 44% Ca), 180 (50% Ca), 184 (×2, 60% Ca), 194 (51% O), 195 (57% O), 196 (×2, 63% Ca), 201 (×2, 51% Ca), 207 (43% Ca), 209 (×2, 49% O), 219 (52% O), 224 (51% O), 225 (×2, 50% O), 231 (72% O), 238 (48% O), 239 (69% O), 242 (×2, 46% Ca), 245 (50% Ca), 253 (×2, 62% O), 254 (52% O), 255 (67% Ca), 258 (×2, 60% Ca), 261 (63% O), 262 (65% O), 263 (58% O), 266 (×2, 53% O), 271 (67% O), 272 (×2, 58% O), 278 (47% O), 284 (56% O), 287 (63% O), 287 (×2, 60% O), 296 (66% O), 297 (74% O), 298 (×2, 60% O), 306 (78% O), 308 (×2, 66% O), 315 (81% O), 323 (87% O), 332 (×2, 54% O), 334 (67% O), 340 (51% O), 342 (×2, 45% O), 343 (47% O), 350 (×2, 51% O), 351 (58% O), 362 (72% O), 367 (×2, 74% O), 373 (76% O), 373 (75% O), 385 (×2, 60% O), 390 (77% O), 396 (61% O), 401 (75% O), 402 (×2, 74% O), 404 (75% O), 407 (×2, 74% O), 413 (74% O), 423 (76% O), 428 (×2, 77% O), 429 (82% O), 431 (74% O), 436 (59% O), 444 (×2, 58% O), 493 (×2, 58% O), 502 (63% O), 506 (69% O), 511 (61% O), 529 (61% O), 552 (69% O), 561 (×2, 62% O), 562 (64% O), 565 (53% Al), 575 (×2, 50% Al), 583 (58% O), 592 (×2, 64% Al), 593 (60% Al), 604 (×2, 66% Al), 607 (55% Al), 616 (70% Al), 617 (51% Al), 629 (55% Al), 637 (×2, 62% Al), 756 (72% O), 765 (×2, 59% O), 767 (59% O), 796 (62% O), 796 (×2, 66% O), 800 (75% O), 805 (×2, 71% O), 805 (74% O), 817 (×2, 74% O), 821 (75% O), 829 (72% O), 831 (72% O), 832 (×2, 73% O), 834 (55% O), 858 (79% O), 863 (84% O), 865 (×2, 77% O), 865 (85% O), 873 (85% O), 877 (×2, 81% O), 892 (81% O), 894 (76% O), 906 (×2, 75% O), 910 (74% O). In a polar crystal these are the transverse frequencies.", "The lowest frequency is too near zero to tell whether the crystal would distort, since for such a vibration a real one under 20 cm⁻¹ can't be told from an imaginary one.", "Each element's frequency in cm⁻¹, if one of its atoms moved in every primitive cell, all in step, with the other atoms held, as a root mean square over sites and directions: Ca 228, Al 533 and O 510. The root mean square of all the frequencies at Γ, with the three acoustic ones as zero, is 473 cm⁻¹."], "on_the_method": {"caveats": ["The lowest frequency is too near zero to tell whether the crystal would distort, since for such a vibration a real one under 20 cm⁻¹ can't be told from an imaginary one."]}}, "run_times": {"this_calculation": ["Our DFT code, revPBE+D3 DFPT Γ-point phonons with their ground state (59 atoms, 3×3×3 k-mesh): 4.1 min on 16 vCPUs (AMD EPYC)."]}}